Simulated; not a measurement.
{"formula": "Tl2Fe3S4", "space_group": "Ibam", "property": "surface energy and band edges", "of": {"face": "(1 1 0)", "termination": "Tl, with 2 S at 0.09 Å beneath it as cut"}, "method": {"name": "r²SCAN on a slab", "program": "dft", "known_error": "Magnets with a gap are untested, and on ten faces of other crystals ionisation energies were on average 0.8 eV too low in r²SCAN and 0.4 eV off in HSE06, and up to 1.7 and 1.1 too low."}, "notes": ["The slab was started in the crystal's magnetic order, and no other was tried at the face.", "The band edges given are the crystal's own.", "The surface stress is rough: in our test on one face of a metal, it went from 0.8 to 1.9 N/m with the mesh and the thickness.", "The moments are sizes, for each element's outermost atoms, however deep those lie. Each is within a sphere whose radius is about 0.4 of its atom's shortest bond, so a change in that bond at the face changes the value by that alone.", "The slab's atoms weren't shaken in DFT, so any distortion that orders the orbitals at the face may have been missed. In our tests with a U on six faces whose ions have a choice of orbitals, shaking lowered two surface energies, by 12 and 23%.", "The slab is bare and stoichiometric. A learned potential (PET-OMat) chose its cut and starting positions, from which r²SCAN relaxed it, with its middle held. A reconstruction may have been missed.", "The remaining notes are on the crystal's structure and ground state.", "r²SCAN's large moments can open a gap in a chalcogenide or pnictide of Fe, Co or Ni that is really a metal, as FeSe is, though a real gap may also be over twice as wide.", "r²SCAN can choose the wrong magnetic order, or give one to a crystal that really has none."], "caution": "Some of these results are doubtful; see the notes after them.", "structure": {"cell": {"a": 5.397, "b": 10.543, "c": 13.666}, "sites": [["Tl", "8j", 0.237, 0.3759, 0], ["Fe", "4a", 0, 0, 0.25], ["Fe", "8g", 0, 0.2584, 0.25], ["S", "16k", 0.2389, 0.1285, 0.1487]], "relaxed_in": "r²SCAN", "starting_structure": "a measured one from the Crystallography Open Database", "slab": {"atoms": 180, "thickness_A": 24.0, "surface_cell": {"a": 9.07, "b": 18.03, "gamma": 98.2}}}, "values": {"surface_energy_J_per_m2": 0.55, "ionisation_energy_eV": 4.26, "electron_affinity_eV": 3.86, "work_function_eV": 4.18, "gap_at_face_eV": 0.0, "tensile_surface_stress_averaged_over_directions_N_per_m": -0.1, "outer_atoms_move_out_from_slab_middle_A": {"Tl": 0.75}, "moment_within_spheres_of_topmost_atoms_μB": {"Fe": 2.9}, "their_moment_within_spheres_in_the_crystal_μB": {"Fe": 3.17}}, "ground_state": {"method": "r²SCAN", "program": "dft", "energy_above_hull_meV_per_atom": 0, "magnetic_order": "antiferromagnetic"}, "notes_on_the_results": {"notes": ["Relaxing moves Tl atoms by up to 1.8 Å, so the values are of a face that has rearranged, and may no longer end as it was cut.", "The slab has no gap. That may be because its faces have states of their own, but also because its d or f electrons have filled other orbitals than in the crystal, so all its values are doubtful.", "A calculation of the band edges in HSE06 failed.", "The cut breaks 14.8 Tl–S (3.27 to 3.45 Å) and 4.9 Fe–S (2.29 to 2.33 Å) bonds per nm², besides 4.9 Tl–Tl (3.66 to 3.78 Å) and 2.5 Fe–Fe (2.59 to 2.82 Å) contacts, for the two new faces together.", "The values leave out spin–orbit coupling, which takes the crystal's gap from 0.40 to 0.40 eV, and can move both band edges.", "Another cut of this face gives 0.6 J/m².", "The remaining notes are on the crystal's structure and ground state.", "In its magnetic order, a distortion strains the crystal by up to 0.4% and shifts atoms by up to 0.09 Å, which is averaged out in the structure that is given.", "The ground state's band edges weren't searched for again with spin–orbit coupling, so its gap with that may be too wide."]}, "run_times": {"this_property": ["The learned potential PET-OMat, first guess at the structure, which DFT may not use (36 atoms): 10 s on 4 vCPUs (AMD EPYC).", "The learned potential PET-OMat, screening and relaxations of candidate slabs, 6 runs: from 17 s (at most 96 atoms) to 9.2 min (at most 183 atoms, 6 faces) on 16 vCPUs, summing to 18 min.", "r²SCAN single point, 16 runs (spin-polarised): from 14 s (36 atoms, 45 k-points) to 13 min (108 atoms, 16 k-points, cell with vacuum) on 16 vCPUs, summing to 86 min.", "r²SCAN single point, 3 runs (spin-polarised, cell with vacuum): from 13 min (180 atoms, 18 k-points) to 27 min (108 atoms, 36 k-points) on 32 vCPUs (Intel Xeon), summing to 57 min.", "r²SCAN relaxation in a fixed cell, 8 runs (spin-polarised, cell with vacuum): from 2.5 min (72 atoms, 9 k-points, 7 steps) to 30 min (108 atoms, 6 k-points, 13 steps) on 16 vCPUs, summing to 1.7 h.", "r²SCAN relaxation in a fixed cell, 2 runs (180 atoms, 8 k-points, spin-polarised, cell with vacuum): 9.1 min (8 steps) and 11 min (6 steps) on 32 vCPUs (Intel Xeon).", "r²SCAN single point with band energies, 4 runs (spin-polarised): from 11 s (36 atoms, 12 k-points, bands at 1 k-point) to 20 min (108 atoms, 8 k-points, bands at 14 k-points, cell with vacuum) on 16 vCPUs (Intel Xeon), summing to 37 min.", "HSE06 single point with band energies (36 atoms, 12 k-points, bands at 2 k-points, spin-polarised): 48 s on 32 vCPUs (AMD EPYC).", "HSE06 single point, 2 runs (72 atoms, 4 k-points, spin-polarised, cell with vacuum): 35 to 38 min each on 16 vCPUs (Intel Xeon).", "HSE06 single point, out of memory, 2 runs (108 atoms, 6 k-points, spin-polarised, cell with vacuum): 75 s to 2.1 min each on 16 vCPUs (Intel Xeon).", "Together these used 127 vCPU-hours.", "These runs were for 5 cuts of its faces together."]}}